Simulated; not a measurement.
{"formula": "Sr3Co2IrO9", "space_group": "C2", "property": "relaxed structure and formation energy", "method": {"name": "r²SCAN+U (U = 2.3 eV on Co)", "program": "dft", "known_error": "On oxides and halides with a U in our tests, it missed measured formation enthalpies by 0.03 eV per atom and volumes by 1% on average. Its competing phases and elements may have used any of our builds. Put on one zero, their energies agreed within 0.13 meV per atom in nine of ten, but about one magnetic run in fifty ended in another state."}, "notes": ["A learned potential took the relaxation's first steps, and DFT finished it. No distortion of lower symmetry was looked for, except any that an order of spins or orbitals brings, so the crystal may be unstable against one.", "The values with spin–orbit coupling rest on a further run, with no atom moved and the spins started along c. All the others leave it out.", "The hull is built from a list of measured and predicted phases of these elements, in the same method. Most of those were relaxed by a learned potential and then loosely by DFT, which in a few left the potential's cell as it was.", "The energies of the metals with a U, and of O₂, F₂ and Cl₂, each have a shift that is fitted to measured formation enthalpies.", "A label such as Sr1 counts that element's sites, in the structure's order.", "The formation energy is relative to fcc Sr (ferromagnetic in r²SCAN, unlike the real metal; the moments lower that metal by about 8 meV per Sr atom), Co's fitted energy, fcc Ir and O₂'s fitted energy.", "Our list of phases has no other structure of this formula, so none was compared.", "Its gap is called direct or indirect in the zone of the magnetic cell, which is twice as large as the crystal's primitive cell and folds its bands.", "The magnetic orders were compared without spin–orbit coupling, which is strong on Ir, and can change which is lowest.", "r²SCAN+U can choose the wrong magnetic order, or give one to a crystal that really has none.", "With a U, an order of the d orbitals can distort a crystal far more than it really does."], "caution": "Some of these results are doubtful; see the notes after them.", "structure": {"cell": {"a": 9.669, "b": 5.518, "c": 6.781, "beta": 90.81}, "sites": [["Sr", "2a", 0, 0, 0], ["Sr", "4c", 0.1659, 0.4996, 0.3285], ["Co", "4c", 0.1666, 0.5018, 0.8509], ["Ir", "2b", 0, 0.0023, 0.5], ["O", "2a", 0, 0.4862, 0], ["O", "4c", 0.0831, 0.7583, 0.6638], ["O", "4c", 0.0864, 0.2526, 0.6593], ["O", "4c", 0.1597, 0.9996, 0.3349], ["O", "4c", 0.2464, 0.232, 0.0024]], "relaxed_in": "r²SCAN+U (U = 2.3 eV on Co)", "before_relaxation": {"source": "a calculated one from the Alexandria database", "space_group": "P-3m1", "cell": {"a": 5.596, "c": 6.818}, "sites": [["Sr", "1a", 0, 0, 0], ["Sr", "2d", "1/3", "2/3", 0.3258], ["Co", "2d", "1/3", "2/3", 0.847], ["Ir", "1b", 0, 0, 0.5], ["O", "3e", 0.5, 0, 0], ["O", "6i", 0.1651, 0.8349, 0.6645]]}}, "values": {"formation_energy_eV_per_atom": -1.994, "energy_above_hull_meV_per_atom": 20, "band_gap_eV": 0.57, "gap_is_direct": true, "least_direct_gap_eV": 0.57, "density_g_per_cm3": 6.58, "volume_Å3_per_atom": 12.06, "magnetic_order": "antiferromagnetic", "kind_of_order_is_decided_in_this_method": false, "net_moment_μB_per_formula_unit": 0.0, "formation_energy_with_spin_orbit_eV_per_atom": -2.0, "band_gap_with_spin_orbit_eV": 0.48, "dimensions_of_bonding": 3, "is_polar": true, "nearest_neighbours_Å": {"Co–O": 1.81, "Ir–O": 1.92, "Sr–O": 2.68}, "neighbours": {"Sr1 and Sr2": "12 O at 2.68 to 2.86 Å [SrO₁₂ cuboctahedron]", "Co": "6 O at 1.81 to 2.11 Å [CoO₆ octahedron, uneven bonds, angles 85 to 97°]", "Ir": "6 O (4 at 1.92 and 2 at 1.94 Å) [IrO₆ octahedron]", "O1 and O5": "2 Co at 1.81 to 1.96 Å (175° apart) and 4 Sr at 2.68 to 2.86 Å", "O2, O3 and O4": "1 Ir at 1.92 to 1.94 Å, 1 Co at 2.04 to 2.11 Å (Ir–O–Co 174 to 179°) and 4 Sr at 2.73 to 2.83 Å"}, "shortest_distances_of_other_pairs_Å": {"Sr–Co": 3.24, "Sr–Ir": 3.39, "Co–Co": 3.77, "Sr–Sr": 3.88, "Co–Ir": 3.97}, "lowest_mixture_of_other_formulas": [{"formula": "SrCo3O6", "space_group": "C2", "share_of_atoms": 0.333, "formation_energy_eV_per_atom": -1.619, "structure_is_by_analogy": true}, {"formula": "Sr3IrO6", "space_group": "P1", "share_of_atoms": 0.333, "formation_energy_eV_per_atom": -2.394, "structure_is_by_analogy": true}, {"formula": "Sr2CoIrO6", "space_group": "C2/m", "share_of_atoms": 0.333, "formation_energy_eV_per_atom": -2.03, "structure_is_from": "OQMD"}], "energy_above_that_mixture_meV_per_atom": 20}, "notes_on_the_results": {"notes": ["The crystal's relaxation began in space group P-3m1 with 15 atoms in the primitive cell, and didn't keep that symmetry.", "Through its 12 O, Sr1 shares faces with 6 Sr, 6 Co and 2 Ir, and corners with 12 Sr. Through its 12 O, Sr2 shares faces with 6 Sr, 5 Co and 3 Ir, and corners with 12 Sr. Through its 6 O, Co shares faces with 8 Sr, and corners with 3 Co (Co–O–Co 175°) and 3 Ir. Through its 6 O, Ir shares faces with 8 Sr, and corners with 6 Co.", "Occupations of the d shells' natural orbitals, out of 1 for each spin, with U = 2.3 eV on Co: Co, majority 1.00 × 3, 0.98 × 2 and minority 0.99, 0.38, 0.28, 0.18, 0.16.", "The electrons with a U may settle in several states, and this is the lowest that a search found in this cell. The orbitals with a U have less symmetry than the starting structure, and the atoms were free to follow.", "The crystal has moments on Ir, which has no U, and in our tests on such compounds the gap in r²SCAN+U was typically a third of HSE06's."]}, "run_times": {"relaxation_and_ground_state": ["The learned potential PET-OMat, first guess at the structure, which DFT may not use (15 atoms): 10 s on 4 vCPUs (AMD EPYC).", "r²SCAN+U single point, 8 runs: from 15 s (15 atoms, 4×4×4 k-mesh, spin-polarised) to 34 s (15 atoms, 60 k-points, spin-polarised) on 4 vCPUs (AMD EPYC), summing to 3.3 min.", "r²SCAN+U single point, 12 runs (spin-polarised): from 14 s (15 atoms, 144 k-points, light settings) to 51 s (15 atoms, 486 k-points) on 16 vCPUs (AMD EPYC), summing to 5.4 min.", "r²SCAN+U search for the lowest filling of the orbitals, 3 runs (spin-polarised, light settings): from 32 s (30 atoms, 9 k-points) to 13 min (15 atoms, 18 k-points) on 4 vCPUs (AMD EPYC), summing to 18 min.", "r²SCAN+U relaxation, 10 runs: from 35 s (15 atoms, 240 k-points, 11 steps) to 86 s (30 atoms, 60 k-points, spin-polarised, 11 steps) on 16 vCPUs (AMD EPYC), summing to 10 min.", "r²SCAN+U single point with band energies, 3 runs (30 atoms, spin-polarised): from 19 s (30 k-points, bands at 9 k-points) to 1.9 min (120 k-points, bands at 106 k-points) on 16 vCPUs (AMD EPYC), summing to 3.1 min.", "r²SCAN+U+SOC single point with band energies (30 atoms, 30 k-points, bands at 9 k-points): 53 s on 16 vCPUs (AMD EPYC).", "Together these used 6.7 vCPU-hours."]}}